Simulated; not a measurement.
{"formula": "AuSbAs2", "space_group": "C2/m", "property": "band gap", "method": {"name": "HSE06, without phonons or spin–orbit coupling, but for the values that name the coupling", "program": "dft", "known_error": "In our tests HSE06 closed several narrow gaps, of up to 0.3 eV, and an optical one of 0.75 eV. A zero can also be false where the real crystal has a lower symmetry."}, "values": {"band_gap_eV": 0.0, "band_gap_with_spin_orbit_eV": 0.0}, "structure": {"cell": {"a": 11.829, "b": 3.642, "c": 4.488, "beta": 111.18}, "sites": [["Au", "2a", 0, 0, 0], ["Sb", "2d", 0, 0.5, 0.5], ["As", "4i", 0.2382, 0, 0.1718]], "relaxed_in": "r²SCAN", "starting_structure": "a calculated one from the Alexandria database"}, "ground_state": {"method": "r²SCAN", "program": "dft", "energy_above_hull_meV_per_atom": 34, "band_gap_eV": 0.0, "band_gap_with_spin_orbit_eV": 0.0, "magnetic_order": "none"}, "notes_on_the_results": {"notes": ["When HSE06 is made self-consistent with spin–orbit coupling, there is still no gap."]}, "run_times": {"this_property": ["HSE06 single point with band energies (4 atoms, 243 k-points, bands at 9 k-points): 18 s on 16 vCPUs (AMD EPYC).", "r²SCAN+SOC single point with band energies (4 atoms, 320 k-points, with a search for the band edges over many further k-points): 13 s on 16 vCPUs (AMD EPYC).", "HSE06+SOC single point with band energies (4 atoms, 243 k-points, bands at 3 k-points): 2.2 min on 16 vCPUs (AMD EPYC).", "Together these used 43 vCPU-minutes."]}}